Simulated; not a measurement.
{"formula": "NaPa2Cl11", "space_group": "Ibam", "property": "electric field gradients and quadrupole couplings", "method": {"name": "r²SCAN+rVV10", "program": "dft", "known_error": "In our tests on 74 crystals, 83 quadrupole couplings of various elements lay typically 10% from the measured ones, and within 25% four times in five, though small ones can be far off."}, "notes": ["The gradients are for atoms at rest. Vzz is the tensor's principal value of largest size. A coupling is the size of eQVzz/h, for the isotope's tabulated quadrupole moment Q (Stone, IAEA, INDC(NDS)-0833, 2021). A site's number counts its element's sites in the structure's order. The gradients are calculated with harder PAW data than usual, which can change the gradients at elements other than Pa by about a tenth.", "Spin–orbit coupling is left out, which can move the gradients at and beside Pa. In our tests it moved some heavy elements' by next to nothing, and Bi's in Bi₂Se₃ by over half.", "The remaining notes are on the crystal's structure and ground state.", "Few compounds of Pa have been made, so a missing competing phase is likelier than usual.", "Where empty 5f levels set the gap, that in r²SCAN+rVV10 can be far narrower than a hybrid functional's, and we haven't tested it against measurement.", "With spin–orbit coupling a gap in r²SCAN+rVV10 is usually too narrow, so it needn't be nearer the real one than the gap without."], "caution": "Some of these results are doubtful; see the notes after them.", "structure": {"cell": {"a": 10.806, "b": 13.603, "c": 13.22}, "sites": [["Na", "4a", 0, 0, 0.25], ["Pa", "8j", 0.2308, 0.4216, 0], ["Cl", "4d", 0.5, 0, 0], ["Cl", "8j", 0.0577, 0.8464, 0], ["Cl", "16k", 0.1584, 0.3117, 0.1397], ["Cl", "16k", 0.2048, 0.0501, 0.1314]], "relaxed_in": "r²SCAN+rVV10", "starting_structure": "a calculated one from the Alexandria database"}, "values": {"sites": {"Na": {"Vzz_1e21_V_per_m2": 1.14, "asymmetry": 0.8, "isotope": "23Na", "quadrupole_coupling_size_MHz": 2.87, "highest_NQR_line_MHz": 1.58}, "Pa": {"Vzz_1e21_V_per_m2": 20.3, "asymmetry": 0.19, "Vzz_axis": "towards a neighbouring Cl"}, "Cl1": {"Vzz_1e21_V_per_m2": 9.52, "asymmetry": 0.03, "isotope": "35Cl", "quadrupole_coupling_size_MHz": 18.8, "highest_NQR_line_MHz": 9.4}, "Cl2": {"Vzz_1e21_V_per_m2": 2.54, "asymmetry": 0.37, "isotope": "35Cl", "quadrupole_coupling_size_MHz": 5.02, "highest_NQR_line_MHz": 2.57}, "Cl3": {"Vzz_1e21_V_per_m2": 3.3, "asymmetry": 0.33, "isotope": "35Cl", "quadrupole_coupling_size_MHz": 6.52, "highest_NQR_line_MHz": 3.32}, "Cl4": {"Vzz_1e21_V_per_m2": -4.61, "asymmetry": 0.94, "isotope": "35Cl", "quadrupole_coupling_size_MHz": 9.1, "highest_NQR_line_MHz": 5.17}}}, "ground_state": {"method": "r²SCAN+rVV10", "program": "dft", "energy_above_hull_meV_per_atom": 70, "magnetic_order": "none"}, "notes_on_the_results": {"notes": ["Where the asymmetry is near 1, Vzz's sign and axis say little."]}, "run_times": {"this_property": ["r²SCAN+rVV10 single point with electric field gradients (28 atoms, 45 k-points, 800 eV cutoff): 2.0 min on 16 vCPUs (AMD EPYC)."]}}